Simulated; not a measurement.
{"series": "Single H atoms in oxygen vacancies in amorphous Ga–Zn oxide (Ga:Zn = 2:1)", "what_changes": "the site, named by the metals about the O that was taken out", "about": "These values are gathered from the members' own records, and the series may have further members that aren't given here. A pair of members is compared in the methods that have both. The methods disagree on it if two put it in opposite orders, each by more than any stated margin, and it's otherwise too close to tell if one is within that margin. Signs are counted likewise. A percentage is null where the mean size is within the margin. Agreement between methods doesn't show that they're right.", "quantities": [{"quantity": "the level (+1/−1) from the conduction edge, in eV"}, {"quantity": "the level (+1/−1) from the conduction edge once each charge has made the most downhill of its lowest few hops, if any, in eV"}, {"quantity": "the formation energy at charge +1, in eV", "methods_and_checks": ["Plane-wave PAW DFT, in periodic amorphous cells of about 72 metal atoms that a learned potential quenched and r²SCAN relaxed. r²SCAN found the structures, and the hybrids are single points there. DD-PBE0 has 1/ε∞ of exact exchange, and HISS is a double range-separated hybrid. \"HSE06, relaxed\" is no single point, but has each structure converged again in HSE06. At each charge DFT relaxed starting structures about the site, and for a full shell that stayed there a learned potential proposed more. The lowest form at the site was taken, which needn't be the lowest in the cell. Where hops were searched, it then settled, step by step, into any lower minimum that it reaches with its electrons kept, either over less than 0.2 eV or, if that minimum is no hop away, by a way no higher than its lowest hop. Values are for the settled form unless they say otherwise. Only forms with the H on metal were searched, and a hydroxyl beside trapped electrons may lie lower. Further electrons count as the defect's if a metal within 4.2 Å of the H has a good share of them, so their trap may be a new bond beside it. Some starts at −1 moved metals or an O by 1 to 3 Å to make room for one, and how fast such a form arises is unknown. The learned potential followed up only the first round of those starts, and only where that gave a new or lower form. A formation energy has the Fermi level at the conduction edge, counts O from ½O₂ and H from ½H₂ at rest, and has Kumagai and Oba's correction for a charge's images. A level (q/q′) is the Fermi level at which those charges tie. Levels are counted from the same method's conduction edge in the perfect cell, with its atoms at rest, so a negative one is in the gap and a positive one in the band. A site that has no such form, as one that traps nothing, has no value. From each method's conduction edge, 29 levels lay on average 0.57 eV higher in r²SCAN than in the RPA with G₀W₀'s edge, and 0.40 higher in HSE06 (19 and 14% of G₀W₀'s gap). DD-PBE0's and HISS's differed from the RPA's by 2 and 5% of it (root mean squares), though their gaps are 17% wider. In a larger sample r²SCAN's offset from the RPA was about 60% greater in Ga₂O₃ than in In-rich films, and HSE06's 35% (from seven and eight levels), so both probably understate a fall in levels with Ga. Shallow forms may ionise in a larger cell, and are commonest in films with little Ga. We found no measured thermodynamic level or formation energy of this defect in an amorphous film, so those and their trends with composition are unchecked. In crystalline ZnO, r²SCAN makes H on an O site a shallow donor, as is observed. Five of hydrogen's harmonic wavenumbers in crystalline ZnO and In₂O₃ were 5.3% from measured ones in r²SCAN (root mean square, with the stretches' anharmonicity taken out), which just misses our bar of 5%. This defect's two were 8% low and 5% high. HSE06's gap of amorphous InGaZnO₄ is 21% under measured ones, and DD-PBE0's and HISS's are 8 to 9% over."], "members": [{"member": "cell 1, site 114 (Ga3)", "r²SCAN": 4.64, "HSE06": 4.82, "DD-PBE0": 5.46, "HISS": 5.51, "HSE06, relaxed": 4.83}, {"member": "cell 1, site 127 (Ga2Zn)", "r²SCAN": 3.92, "HSE06": 4.08, "DD-PBE0": 4.7, "HISS": 4.76, "HSE06, relaxed": 4.09}, {"member": "cell 1, site 96 (Ga2Zn)", "r²SCAN": 4.16, "HSE06": 4.32, "DD-PBE0": 4.93, "HISS": 4.98, "HSE06, relaxed": 4.34}, {"member": "cell 2, site 126 (Ga2Zn2)", "r²SCAN": 3.68, "HSE06": 3.8, "DD-PBE0": 4.4, "HISS": 4.38, "HSE06, relaxed": 3.83}, {"member": "cell 2, site 149 (Ga3)", "r²SCAN": 3.46, "HSE06": 3.61, "DD-PBE0": 4.18, "HISS": 4.17, "HSE06, relaxed": 3.63}, {"member": "cell 2, site 156 (Ga3)", "r²SCAN": 3.8, "HSE06": 3.95, "DD-PBE0": 4.57, "HISS": 4.6, "HSE06, relaxed": 3.97}, {"member": "cell 3, site 101 (Ga3)", "r²SCAN": 4.41, "HSE06": 4.6, "DD-PBE0": 5.23, "HISS": 5.3, "HSE06, relaxed": 4.61}, {"member": "cell 3, site 167 (Ga3)", "HSE06": 4.7, "DD-PBE0": 5.29, "HISS": 5.29, "HSE06, relaxed": 4.72}, {"member": "cell 3, site 93 (Ga2Zn2)", "r²SCAN": 3.35, "HSE06": 3.46, "DD-PBE0": 4.07, "HISS": 4.07, "HSE06, relaxed": 3.48}, {"member": "cell 4, site 104 (Ga2Zn)", "r²SCAN": 3.59, "HSE06": 3.79, "DD-PBE0": 4.37, "HISS": 4.38, "HSE06, relaxed": 3.81}, {"member": "cell 4, site 160 (Ga2Zn)", "r²SCAN": 3.32, "HSE06": 3.36, "DD-PBE0": 3.9, "HISS": 3.77, "HSE06, relaxed": 3.39}, {"member": "cell 4, site 161 (Ga2Zn)", "note": "Its defect led to a lower form of the cell.", "r²SCAN": 3.24, "HSE06": 3.3, "DD-PBE0": 3.87, "HISS": 3.8, "HSE06, relaxed": 3.32}, {"member": "cell 5, site 118 (Ga2Zn2)", "r²SCAN": 3.8, "HSE06": 3.87, "DD-PBE0": 4.47, "HISS": 4.43, "HSE06, relaxed": 3.89}, {"member": "cell 5, site 152 (Ga2Zn)", "r²SCAN": 3.88, "HSE06": 4.05, "DD-PBE0": 4.69, "HISS": 4.7, "HSE06, relaxed": 4.07}, {"member": "cell 5, site 164 (Ga2Zn)", "r²SCAN": 3.43, "HSE06": 3.54, "HISS": 4.08, "HSE06, relaxed": 3.55}, {"member": "cell 6, site 108 (Ga2Zn)", "r²SCAN": 3.35, "HSE06": 3.47, "DD-PBE0": 4.05, "HISS": 4.02, "HSE06, relaxed": 3.48}, {"member": "cell 6, site 112 (Ga3)", "r²SCAN": 3.98, "DD-PBE0": 4.76, "HISS": 4.77, "HSE06, relaxed": 4.17}, {"member": "cell 6, site 79 (Ga3)", "note": "Its own metals are Ga2Zn.", "r²SCAN": 4.33, "HSE06": 4.49, "DD-PBE0": 5.14, "HISS": 5.13, "HSE06, relaxed": 4.51}, {"member": "cell 7, site 112 (Ga2Zn)", "r²SCAN": 3.31, "HSE06": 3.44, "DD-PBE0": 4.05, "HISS": 4.07, "HSE06, relaxed": 3.51}, {"member": "cell 7, site 136 (Ga2Zn)", "r²SCAN": 3.28, "HSE06": 3.37, "DD-PBE0": 3.93, "HISS": 3.86, "HSE06, relaxed": 3.42}, {"member": "cell 7, site 140 (Ga3)", "r²SCAN": 4.11, "HSE06": 4.29, "DD-PBE0": 4.95, "HISS": 5.1, "HSE06, relaxed": 4.34}, {"member": "cell 8, site 138 (Ga2Zn2)", "HSE06": 3.87, "DD-PBE0": 4.5, "HISS": 4.5, "HSE06, relaxed": 3.89}, {"member": "cell 8, site 148 (Ga2Zn)", "r²SCAN": 3.37, "HSE06": 3.55, "DD-PBE0": 4.17, "HISS": 4.19, "HSE06, relaxed": 3.56}, {"member": "cell 8, site 160 (Ga2Zn)", "r²SCAN": 3.74, "HSE06": 3.95, "DD-PBE0": 4.63, "HISS": 4.75, "HSE06, relaxed": 3.97}]}, {"quantity": "the formation energy at charge −1, in eV", "methods_and_checks": ["Plane-wave PAW DFT, in periodic amorphous cells of about 72 metal atoms that a learned potential quenched and r²SCAN relaxed. r²SCAN found the structures, and the hybrids are single points there. DD-PBE0 has 1/ε∞ of exact exchange, and HISS is a double range-separated hybrid. \"HSE06, relaxed\" is no single point, but has each structure converged again in HSE06. At each charge DFT relaxed starting structures about the site, and for a full shell that stayed there a learned potential proposed more. The lowest form at the site was taken, which needn't be the lowest in the cell. Where hops were searched, it then settled, step by step, into any lower minimum that it reaches with its electrons kept, either over less than 0.2 eV or, if that minimum is no hop away, by a way no higher than its lowest hop. Values are for the settled form unless they say otherwise. Only forms with the H on metal were searched, and a hydroxyl beside trapped electrons may lie lower. Further electrons count as the defect's if a metal within 4.2 Å of the H has a good share of them, so their trap may be a new bond beside it. Some starts at −1 moved metals or an O by 1 to 3 Å to make room for one, and how fast such a form arises is unknown. The learned potential followed up only the first round of those starts, and only where that gave a new or lower form. A formation energy has the Fermi level at the conduction edge, counts O from ½O₂ and H from ½H₂ at rest, and has Kumagai and Oba's correction for a charge's images. A level (q/q′) is the Fermi level at which those charges tie. Levels are counted from the same method's conduction edge in the perfect cell, with its atoms at rest, so a negative one is in the gap and a positive one in the band. A site that has no such form, as one that traps nothing, has no value. From each method's conduction edge, 29 levels lay on average 0.57 eV higher in r²SCAN than in the RPA with G₀W₀'s edge, and 0.40 higher in HSE06 (19 and 14% of G₀W₀'s gap). DD-PBE0's and HISS's differed from the RPA's by 2 and 5% of it (root mean squares), though their gaps are 17% wider. In a larger sample r²SCAN's offset from the RPA was about 60% greater in Ga₂O₃ than in In-rich films, and HSE06's 35% (from seven and eight levels), so both probably understate a fall in levels with Ga. Shallow forms may ionise in a larger cell, and are commonest in films with little Ga. We found no measured thermodynamic level or formation energy of this defect in an amorphous film, so those and their trends with composition are unchecked. In crystalline ZnO, r²SCAN makes H on an O site a shallow donor, as is observed. Five of hydrogen's harmonic wavenumbers in crystalline ZnO and In₂O₃ were 5.3% from measured ones in r²SCAN (root mean square, with the stretches' anharmonicity taken out), which just misses our bar of 5%. This defect's two were 8% low and 5% high. HSE06's gap of amorphous InGaZnO₄ is 21% under measured ones, and DD-PBE0's and HISS's are 8 to 9% over."], "members": [{"member": "cell 1, site 114 (Ga3)", "r²SCAN": 4.83, "HSE06": 4.48, "DD-PBE0": 4.05, "HISS": 4.5, "HSE06, relaxed": 4.45}, {"member": "cell 1, site 127 (Ga2Zn)", "r²SCAN": 4.65, "HSE06": 4.28, "DD-PBE0": 3.86, "HISS": 4.37, "HSE06, relaxed": 4.25}, {"member": "cell 1, site 96 (Ga2Zn)", "r²SCAN": 4.46, "HSE06": 4.08, "DD-PBE0": 3.66, "HSE06, relaxed": 4.05}, {"member": "cell 2, site 126 (Ga2Zn2)", "r²SCAN": 4.66, "HSE06": 4.36, "DD-PBE0": 3.98, "HISS": 4.52, "HSE06, relaxed": 4.32}, {"member": "cell 2, site 149 (Ga3)", "r²SCAN": 4.68, "HSE06": 4.25, "DD-PBE0": 3.79, "HISS": 4.24, "HSE06, relaxed": 4.23}, {"member": "cell 2, site 156 (Ga3)", "r²SCAN": 4.35, "HSE06": 3.96, "DD-PBE0": 3.51, "HISS": 3.94, "HSE06, relaxed": 3.93}, {"member": "cell 3, site 101 (Ga3)", "r²SCAN": 4.64, "HSE06": 4.27, "DD-PBE0": 3.82, "HISS": 4.22, "HSE06, relaxed": 4.24}, {"member": "cell 3, site 167 (Ga3)", "r²SCAN": 5.12, "HSE06": 4.83, "DD-PBE0": 4.41, "HISS": 4.93, "HSE06, relaxed": 4.8}, {"member": "cell 3, site 93 (Ga2Zn2)", "r²SCAN": 4.73, "HSE06": 4.36, "DD-PBE0": 3.89, "HISS": 4.32, "HSE06, relaxed": 4.33}, {"member": "cell 4, site 104 (Ga2Zn)", "r²SCAN": 4.93, "HSE06": 4.61, "DD-PBE0": 4.19, "HISS": 4.68, "HSE06, relaxed": 4.59}, {"member": "cell 4, site 160 (Ga2Zn)", "r²SCAN": 4.67, "HSE06": 4.35, "DD-PBE0": 3.98, "HSE06, relaxed": 4.32}, {"member": "cell 4, site 161 (Ga2Zn)", "note": "Its defect led to a lower form of the cell.", "r²SCAN": 4.06, "HSE06": 3.67, "DD-PBE0": 3.23, "HSE06, relaxed": 3.63}, {"member": "cell 5, site 118 (Ga2Zn2)", "r²SCAN": 4.76, "HSE06": 4.39, "DD-PBE0": 3.97, "HISS": 4.46, "HSE06, relaxed": 4.37}, {"member": "cell 5, site 152 (Ga2Zn)", "r²SCAN": 4.84, "HSE06": 4.52, "DD-PBE0": 4.13, "HISS": 4.66, "HSE06, relaxed": 4.5}, {"member": "cell 5, site 164 (Ga2Zn)", "HSE06": 3.71, "DD-PBE0": 3.23, "HISS": 3.61}, {"member": "cell 6, site 108 (Ga2Zn)"}, {"member": "cell 6, site 112 (Ga3)", "r²SCAN": 4.73, "HSE06": 4.39, "DD-PBE0": 3.93, "HISS": 4.32, "HSE06, relaxed": 4.36}, {"member": "cell 6, site 79 (Ga3)", "r²SCAN": 4.47, "HSE06": 4.07, "DD-PBE0": 3.6, "HISS": 4.03, "HSE06, relaxed": 4.04}, {"member": "cell 7, site 112 (Ga2Zn)", "r²SCAN": 4.95, "HSE06": 4.58, "DD-PBE0": 4.13, "HSE06, relaxed": 4.57}, {"member": "cell 7, site 136 (Ga2Zn)", "r²SCAN": 3.71, "HSE06": 3.33, "DD-PBE0": 2.84, "HISS": 3.3, "HSE06, relaxed": 3.34}, {"member": "cell 7, site 140 (Ga3)", "r²SCAN": 5.11, "HSE06": 4.69, "DD-PBE0": 4.21, "HISS": 4.6, "HSE06, relaxed": 4.7}, {"member": "cell 8, site 138 (Ga2Zn2)"}, {"member": "cell 8, site 148 (Ga2Zn)", "r²SCAN": 4.01, "HSE06": 3.68, "DD-PBE0": 3.23, "HISS": 3.68, "HSE06, relaxed": 3.65}, {"member": "cell 8, site 160 (Ga2Zn)", "r²SCAN": 4.65, "HSE06": 4.36, "DD-PBE0": 3.97, "HISS": 4.59, "HSE06, relaxed": 4.34}]}, {"quantity": "the energy of filling the same site's vacancy from H₂, from charge 0 to +1, for each H and with electrons at the conduction edge, in eV", "methods_and_checks": ["Plane-wave PAW DFT, in periodic amorphous cells of about 72 metal atoms that a learned potential quenched and r²SCAN relaxed. r²SCAN found the structures, and the hybrids are single points there. DD-PBE0 has 1/ε∞ of exact exchange, and HISS is a double range-separated hybrid. \"HSE06, relaxed\" is no single point, but has each structure converged again in HSE06. At each charge DFT relaxed starting structures about the site, and for a full shell that stayed there a learned potential proposed more. The lowest form at the site was taken, which needn't be the lowest in the cell. Where hops were searched, it then settled, step by step, into any lower minimum that it reaches with its electrons kept, either over less than 0.2 eV or, if that minimum is no hop away, by a way no higher than its lowest hop. Values are for the settled form unless they say otherwise. Only forms with the H on metal were searched, and a hydroxyl beside trapped electrons may lie lower. Further electrons count as the defect's if a metal within 4.2 Å of the H has a good share of them, so their trap may be a new bond beside it. Some starts at −1 moved metals or an O by 1 to 3 Å to make room for one, and how fast such a form arises is unknown. The learned potential followed up only the first round of those starts, and only where that gave a new or lower form. A formation energy has the Fermi level at the conduction edge, counts O from ½O₂ and H from ½H₂ at rest, and has Kumagai and Oba's correction for a charge's images. A level (q/q′) is the Fermi level at which those charges tie. Levels are counted from the same method's conduction edge in the perfect cell, with its atoms at rest, so a negative one is in the gap and a positive one in the band. A site that has no such form, as one that traps nothing, has no value. From each method's conduction edge, 29 levels lay on average 0.57 eV higher in r²SCAN than in the RPA with G₀W₀'s edge, and 0.40 higher in HSE06 (19 and 14% of G₀W₀'s gap). DD-PBE0's and HISS's differed from the RPA's by 2 and 5% of it (root mean squares), though their gaps are 17% wider. In a larger sample r²SCAN's offset from the RPA was about 60% greater in Ga₂O₃ than in In-rich films, and HSE06's 35% (from seven and eight levels), so both probably understate a fall in levels with Ga. Shallow forms may ionise in a larger cell, and are commonest in films with little Ga. We found no measured thermodynamic level or formation energy of this defect in an amorphous film, so those and their trends with composition are unchecked. In crystalline ZnO, r²SCAN makes H on an O site a shallow donor, as is observed. Five of hydrogen's harmonic wavenumbers in crystalline ZnO and In₂O₃ were 5.3% from measured ones in r²SCAN (root mean square, with the stretches' anharmonicity taken out), which just misses our bar of 5%. This defect's two were 8% low and 5% high. HSE06's gap of amorphous InGaZnO₄ is 21% under measured ones, and DD-PBE0's and HISS's are 8 to 9% over."], "members": [{"member": "cell 1, site 114 (Ga3)", "r²SCAN": 0.15, "HSE06": 0.47, "DD-PBE0": 0.96, "HISS": 0.7, "HSE06, relaxed": 0.49}, {"member": "cell 1, site 127 (Ga2Zn)", "r²SCAN": 0.04, "HSE06": 0.37, "DD-PBE0": 0.89, "HISS": 0.7, "HSE06, relaxed": 0.41}, {"member": "cell 1, site 96 (Ga2Zn)", "r²SCAN": 0.11, "DD-PBE0": 0.94, "HISS": 0.75, "HSE06, relaxed": 0.45}, {"member": "cell 2, site 126 (Ga2Zn2)", "r²SCAN": -0.26, "HSE06": 0.01, "DD-PBE0": 0.47, "HISS": 0.16, "HSE06, relaxed": 0.04}, {"member": "cell 2, site 149 (Ga3)", "r²SCAN": -0.84, "HSE06": -0.57, "DD-PBE0": -0.16, "HISS": -0.48, "HSE06, relaxed": -0.54}, {"member": "cell 2, site 156 (Ga3)", "r²SCAN": -0.47, "DD-PBE0": 0.35, "HISS": 0.09, "HSE06, relaxed": -0.11}, {"member": "cell 3, site 101 (Ga3)", "r²SCAN": 0.43, "HSE06": 0.78, "DD-PBE0": 1.33, "HISS": 1.17, "HSE06, relaxed": 0.8}, {"member": "cell 3, site 167 (Ga3)", "r²SCAN": -0.07, "HSE06": 0.2, "DD-PBE0": 0.62, "HISS": 0.26, "HSE06, relaxed": 0.23}, {"member": "cell 3, site 93 (Ga2Zn2)", "r²SCAN": -0.53, "HSE06": -0.25, "DD-PBE0": 0.23, "HISS": -0.05, "HSE06, relaxed": -0.23}, {"member": "cell 4, site 104 (Ga2Zn)", "r²SCAN": -0.3, "HSE06": 0.01, "DD-PBE0": 0.44, "HSE06, relaxed": 0.02}, {"member": "cell 4, site 160 (Ga2Zn)", "DD-PBE0": 0.31, "HISS": 0.0}, {"member": "cell 5, site 152 (Ga2Zn)", "r²SCAN": 0.16, "HSE06": 0.43, "DD-PBE0": 0.89, "HISS": 0.56, "HSE06, relaxed": 0.45}, {"member": "cell 5, site 164 (Ga2Zn)", "r²SCAN": -0.47, "HSE06": -0.19, "DD-PBE0": 0.24, "HISS": -0.13, "HSE06, relaxed": -0.18}, {"member": "cell 6, site 108 (Ga2Zn)", "r²SCAN": -0.18, "DD-PBE0": 0.61, "HISS": 0.33}, {"member": "cell 6, site 112 (Ga3)", "r²SCAN": 0.46, "HSE06": 0.76, "DD-PBE0": 1.24, "HISS": 1.02, "HSE06, relaxed": 0.78}, {"member": "cell 6, site 79 (Ga3)", "HSE06": 0.4, "DD-PBE0": 0.89, "HISS": 0.63}, {"member": "cell 7, site 112 (Ga2Zn)", "r²SCAN": -0.69, "HSE06": -0.37, "DD-PBE0": 0.16, "HISS": -0.04, "HSE06, relaxed": -0.32}, {"member": "cell 7, site 136 (Ga2Zn)", "HSE06": 0.43, "DD-PBE0": 0.92, "HISS": 0.67, "HSE06, relaxed": 0.46}, {"member": "cell 7, site 140 (Ga3)", "r²SCAN": 0.05, "HSE06": 0.39, "DD-PBE0": 0.89, "HISS": 0.64, "HSE06, relaxed": 0.4}, {"member": "cell 8, site 148 (Ga2Zn)", "r²SCAN": -0.43, "HSE06": -0.08, "HISS": 0.15, "HSE06, relaxed": -0.07}, {"member": "cell 8, site 160 (Ga2Zn)", "HSE06": -0.05, "DD-PBE0": 0.48, "HISS": 0.24, "HSE06, relaxed": -0.03}]}, {"quantity": "the energy of filling the same site's vacancy from H₂, from charge +2 to +1, for each H and with electrons at the conduction edge, in eV", "methods_and_checks": ["Plane-wave PAW DFT, in periodic amorphous cells of about 72 metal atoms that a learned potential quenched and r²SCAN relaxed. r²SCAN found the structures, and the hybrids are single points there. DD-PBE0 has 1/ε∞ of exact exchange, and HISS is a double range-separated hybrid. \"HSE06, relaxed\" is no single point, but has each structure converged again in HSE06. At each charge DFT relaxed starting structures about the site, and for a full shell that stayed there a learned potential proposed more. The lowest form at the site was taken, which needn't be the lowest in the cell. Where hops were searched, it then settled, step by step, into any lower minimum that it reaches with its electrons kept, either over less than 0.2 eV or, if that minimum is no hop away, by a way no higher than its lowest hop. Values are for the settled form unless they say otherwise. Only forms with the H on metal were searched, and a hydroxyl beside trapped electrons may lie lower. Further electrons count as the defect's if a metal within 4.2 Å of the H has a good share of them, so their trap may be a new bond beside it. Some starts at −1 moved metals or an O by 1 to 3 Å to make room for one, and how fast such a form arises is unknown. The learned potential followed up only the first round of those starts, and only where that gave a new or lower form. A formation energy has the Fermi level at the conduction edge, counts O from ½O₂ and H from ½H₂ at rest, and has Kumagai and Oba's correction for a charge's images. A level (q/q′) is the Fermi level at which those charges tie. Levels are counted from the same method's conduction edge in the perfect cell, with its atoms at rest, so a negative one is in the gap and a positive one in the band. A site that has no such form, as one that traps nothing, has no value. From each method's conduction edge, 29 levels lay on average 0.57 eV higher in r²SCAN than in the RPA with G₀W₀'s edge, and 0.40 higher in HSE06 (19 and 14% of G₀W₀'s gap). DD-PBE0's and HISS's differed from the RPA's by 2 and 5% of it (root mean squares), though their gaps are 17% wider. In a larger sample r²SCAN's offset from the RPA was about 60% greater in Ga₂O₃ than in In-rich films, and HSE06's 35% (from seven and eight levels), so both probably understate a fall in levels with Ga. Shallow forms may ionise in a larger cell, and are commonest in films with little Ga. We found no measured thermodynamic level or formation energy of this defect in an amorphous film, so those and their trends with composition are unchecked. In crystalline ZnO, r²SCAN makes H on an O site a shallow donor, as is observed. Five of hydrogen's harmonic wavenumbers in crystalline ZnO and In₂O₃ were 5.3% from measured ones in r²SCAN (root mean square, with the stretches' anharmonicity taken out), which just misses our bar of 5%. This defect's two were 8% low and 5% high. HSE06's gap of amorphous InGaZnO₄ is 21% under measured ones, and DD-PBE0's and HISS's are 8 to 9% over."], "members": [{"member": "cell 1, site 114 (Ga3)", "r²SCAN": -1.17, "HSE06": -1.35, "DD-PBE0": -1.89, "HISS": -1.74, "HSE06, relaxed": -1.38}, {"member": "cell 1, site 127 (Ga2Zn)", "r²SCAN": 0.33, "HSE06": 0.19, "DD-PBE0": -0.36, "HISS": -0.11, "HSE06, relaxed": 0.17}, {"member": "cell 1, site 96 (Ga2Zn)", "r²SCAN": -0.88, "HSE06": -1.1, "DD-PBE0": -1.68, "HISS": -1.53, "HSE06, relaxed": -1.13}, {"member": "cell 2, site 126 (Ga2Zn2)", "r²SCAN": -0.66, "HSE06": -0.96, "DD-PBE0": -1.57, "HISS": -1.48, "HSE06, relaxed": -0.98}, {"member": "cell 2, site 149 (Ga3)", "r²SCAN": -0.01, "HSE06": -0.22, "DD-PBE0": -0.88, "HISS": -0.89, "HSE06, relaxed": -0.23}, {"member": "cell 2, site 156 (Ga3)", "r²SCAN": -0.29, "HSE06": -0.53, "DD-PBE0": -1.11, "HISS": -0.95, "HSE06, relaxed": -0.55}, {"member": "cell 3, site 101 (Ga3)", "r²SCAN": -1.35, "HSE06": -1.51, "DD-PBE0": -2.07, "HISS": -1.93, "HSE06, relaxed": -1.53}, {"member": "cell 3, site 167 (Ga3)", "r²SCAN": -0.85, "HSE06": -1.02, "DD-PBE0": -1.64, "HISS": -1.59, "HSE06, relaxed": -1.04}, {"member": "cell 3, site 93 (Ga2Zn2)", "r²SCAN": -0.75, "HSE06": -0.94, "DD-PBE0": -1.5, "HISS": -1.36, "HSE06, relaxed": -0.96}, {"member": "cell 4, site 104 (Ga2Zn)", "r²SCAN": -1.17, "HSE06": -1.45, "DD-PBE0": -2.1, "HISS": -2.02}, {"member": "cell 4, site 160 (Ga2Zn)", "r²SCAN": -0.62, "HSE06": -0.87, "DD-PBE0": -1.48, "HISS": -1.48, "HSE06, relaxed": -0.92}, {"member": "cell 5, site 152 (Ga2Zn)", "r²SCAN": 0.11, "HSE06": -0.09, "DD-PBE0": -0.65, "HISS": -0.44, "HSE06, relaxed": -0.11}, {"member": "cell 5, site 164 (Ga2Zn)", "r²SCAN": -1.16, "HSE06": -1.35, "DD-PBE0": -1.94, "HISS": -1.79, "HSE06, relaxed": -1.38}, {"member": "cell 6, site 108 (Ga2Zn)", "r²SCAN": -0.65, "HSE06": -0.88, "DD-PBE0": -1.43, "HISS": -1.24, "HSE06, relaxed": -0.9}, {"member": "cell 6, site 112 (Ga3)", "r²SCAN": -0.56, "HSE06": -0.76, "DD-PBE0": -1.33, "HISS": -1.17, "HSE06, relaxed": -0.78}, {"member": "cell 6, site 79 (Ga3)", "r²SCAN": -0.67, "HSE06": -0.92, "DD-PBE0": -1.52, "HISS": -1.4, "HSE06, relaxed": -0.94}, {"member": "cell 7, site 112 (Ga2Zn)", "r²SCAN": -1.28, "HSE06": -1.54, "DD-PBE0": -2.13, "HISS": -1.98, "HSE06, relaxed": -1.58}, {"member": "cell 7, site 136 (Ga2Zn)", "r²SCAN": -0.32, "HSE06": -0.53, "DD-PBE0": -1.12, "HISS": -0.99, "HSE06, relaxed": -0.53}, {"member": "cell 7, site 140 (Ga3)", "r²SCAN": -0.76, "HSE06": -0.94, "DD-PBE0": -1.49, "HISS": -1.26, "HSE06, relaxed": -0.96}, {"member": "cell 8, site 148 (Ga2Zn)", "r²SCAN": -1.21, "HSE06": -1.47, "DD-PBE0": -2.07, "HISS": -1.99, "HSE06, relaxed": -1.5}, {"member": "cell 8, site 160 (Ga2Zn)", "r²SCAN": -1.37, "HSE06": -1.62, "DD-PBE0": -2.22, "HISS": -2.09, "HSE06, relaxed": -1.63}], "agreement": {"margin": 0.05, "all methods": {"on_each_member's_sign": {"agree": 18, "disagree": 2, "too_close_to_tell": 1}, "on_each_pair's_order": {"agree": 179, "disagree": 9, "too_close_to_tell": 22}}, "HSE06 against r²SCAN": {"on_each_member's_sign": {"agree": 19, "disagree": 1, "too_close_to_tell": 1}, "on_each_pair's_order": {"agree": 188, "disagree": 0, "too_close_to_tell": 22}, "mean_difference": -0.218, "mean_absolute_difference_as_percent_of_the_mean_size": 28.3, "mean_absolute_difference_in_changes_between_members_as_percent_of_their_mean_size": 8.8}, "DD-PBE0 against r²SCAN": {"on_each_member's_sign": {"agree": 18, "disagree": 2, "too_close_to_tell": 1}, "on_each_pair's_order": {"agree": 184, "disagree": 3, "too_close_to_tell": 23}, "mean_difference": -0.804, "mean_absolute_difference_as_percent_of_the_mean_size": 104.5, "mean_absolute_difference_in_changes_between_members_as_percent_of_their_mean_size": 13.7}, "HISS against r²SCAN": {"on_each_member's_sign": {"agree": 18, "disagree": 2, "too_close_to_tell": 1}, "on_each_pair's_order": {"agree": 180, "disagree": 7, "too_close_to_tell": 23}, "mean_difference": -0.673, "mean_absolute_difference_as_percent_of_the_mean_size": 87.4, "mean_absolute_difference_in_changes_between_members_as_percent_of_their_mean_size": 25.3}, "HSE06, relaxed against r²SCAN": {"on_each_member's_sign": {"agree": 18, "disagree": 1, "too_close_to_tell": 1}, "on_each_pair's_order": {"agree": 168, "disagree": 0, "too_close_to_tell": 22}, "mean_difference": -0.237, "mean_absolute_difference_as_percent_of_the_mean_size": 31.6, "mean_absolute_difference_in_changes_between_members_as_percent_of_their_mean_size": 9.0}}}, {"quantity": "the barrier of the lowest hop found at charge +1 (from H on metal to a hydroxyl), in eV", "methods_and_checks": ["Plane-wave PAW DFT, in periodic amorphous cells of about 72 metal atoms that a learned potential quenched and r²SCAN relaxed. r²SCAN found the structures, and the hybrids are single points there. DD-PBE0 has 1/ε∞ of exact exchange, and HISS is a double range-separated hybrid. \"HSE06, relaxed\" is no single point, but has each structure converged again in HSE06. At each charge DFT relaxed starting structures about the site, and for a full shell that stayed there a learned potential proposed more. The lowest form at the site was taken, which needn't be the lowest in the cell. Where hops were searched, it then settled, step by step, into any lower minimum that it reaches with its electrons kept, either over less than 0.2 eV or, if that minimum is no hop away, by a way no higher than its lowest hop. Values are for the settled form unless they say otherwise. Only forms with the H on metal were searched, and a hydroxyl beside trapped electrons may lie lower. Further electrons count as the defect's if a metal within 4.2 Å of the H has a good share of them, so their trap may be a new bond beside it. Some starts at −1 moved metals or an O by 1 to 3 Å to make room for one, and how fast such a form arises is unknown. The learned potential followed up only the first round of those starts, and only where that gave a new or lower form. A hop moves an O or H by over 1.5 Å to another site, or changes what an H is bonded to. It keeps any trapped electrons at every minimum and saddle on its way, and in r²SCAN has a barrier back of at least 0.15 eV. Its barrier is r²SCAN's highest saddle over the start, with no zero-point energy or correction for images. Where it has several, those within 0.1 eV of that one were tested too, and some lower ones, as where its prefactor is large. Its rate adds the waiting time over any of them that lengthens the wait by a quarter or more in some method. An untested one may still be the slowest. A rate is along that one way, and counts no time in any minimum but the start. A hop's end may fall further. A single hop may be undone, so these aren't the activation energies of diffusion. A hop is a site's lowest of its sort in r²SCAN, even where the defect would sooner ionise. A site has no value where none of that sort was converged, and may have none where its search suggests a lower one, so those that have one needn't be typical. Nor has it one in a method in which the hop is shallow, with a filled level at its start or a counted saddle over the conduction edge or within 0.3 eV of it. Against the RPA at the same structures, 36 barriers of defects with H were on average 12% lower in r²SCAN, and 7 to 8% in HSE06 and DD-PBE0, while HISS's scattered by 12%. For 24 of bare vacancies, the root mean square difference was 5% in HSE06 and DD-PBE0, 10% in r²SCAN and 14% in HISS. Converged again in cells eight times as large, in r²SCAN at the lower cutoff, 61 barriers moved by 0.10 eV (root mean square; 12% of their mean), and most where the defect rearranges the film widely. Nine more had saddles whose filled level lay over r²SCAN's conduction edge or within 0.3 eV of it, and at least four of those ionised. Even with their electrons kept at the defect, the nine fell by 25% on average (17% in HSE06 at those structures), and two by over 75%. We found no measured barrier or rate that is known to be this defect's, so these values are unchecked. Models of films' anneals and transistors' drift that were built on like calculations have missed their tests against measurements."], "members": [{"member": "cell 1, site 114 (Ga3)", "r²SCAN": 1.09, "HSE06": 1.1, "DD-PBE0": 1.15, "HISS": 1.23, "HSE06, relaxed": 1.1}, {"member": "cell 1, site 127 (Ga2Zn)", "r²SCAN": 1.05, "HSE06": 1.06, "DD-PBE0": 1.12, "HISS": 1.2, "HSE06, relaxed": 1.06}, {"member": "cell 1, site 96 (Ga2Zn)", "r²SCAN": 1.45, "HSE06": 1.52, "DD-PBE0": 1.63, "HISS": 1.82, "HSE06, relaxed": 1.52}, {"member": "cell 2, site 126 (Ga2Zn2)", "r²SCAN": 0.96, "HSE06": 1.0, "DD-PBE0": 1.08, "HISS": 1.22, "HSE06, relaxed": 1.0}, {"member": "cell 2, site 149 (Ga3)", "r²SCAN": 1.88, "HSE06": 1.9, "DD-PBE0": 1.98, "HISS": 2.03, "HSE06, relaxed": 1.9}, {"member": "cell 2, site 156 (Ga3)", "r²SCAN": 1.41, "HSE06": 1.44, "DD-PBE0": 1.53, "HISS": 1.65, "HSE06, relaxed": 1.44}, {"member": "cell 3, site 101 (Ga3)", "r²SCAN": 1.4, "HSE06": 1.42, "DD-PBE0": 1.5, "HISS": 1.59, "HSE06, relaxed": 1.42}, {"member": "cell 3, site 167 (Ga3)", "r²SCAN": 1.54, "HSE06": 1.65, "DD-PBE0": 1.81, "HISS": 2.06, "HSE06, relaxed": 1.66}, {"member": "cell 3, site 93 (Ga2Zn2)", "r²SCAN": 1.42, "HSE06": 1.49, "DD-PBE0": 1.57, "HISS": 1.75, "HSE06, relaxed": 1.48}, {"member": "cell 4, site 104 (Ga2Zn)", "r²SCAN": 1.25, "HSE06": 1.31, "DD-PBE0": 1.46, "HISS": 1.66, "HSE06, relaxed": 1.28}, {"member": "cell 4, site 160 (Ga2Zn)", "r²SCAN": 1.54, "HSE06": 1.65, "DD-PBE0": 1.74, "HISS": 1.88, "HSE06, relaxed": 1.66}, {"member": "cell 4, site 161 (Ga2Zn)", "note": "Its defect led to a lower form of the cell.", "r²SCAN": 0.88, "HSE06": 0.93, "DD-PBE0": 1.02, "HISS": 1.19, "HSE06, relaxed": 0.93}, {"member": "cell 5, site 118 (Ga2Zn2)", "r²SCAN": 1.28, "HSE06": 1.32, "DD-PBE0": 1.4, "HISS": 1.58, "HSE06, relaxed": 1.32}, {"member": "cell 5, site 152 (Ga2Zn)", "r²SCAN": 0.81, "HSE06": 0.88, "DD-PBE0": 0.94, "HISS": 0.96, "HSE06, relaxed": 0.88}, {"member": "cell 5, site 164 (Ga2Zn)", "r²SCAN": 1.63, "HSE06": 1.65, "DD-PBE0": 1.72, "HISS": 1.88, "HSE06, relaxed": 1.66}, {"member": "cell 6, site 108 (Ga2Zn)", "r²SCAN": 1.44, "HSE06": 1.49, "DD-PBE0": 1.65, "HISS": 1.91, "HSE06, relaxed": 1.49}, {"member": "cell 6, site 112 (Ga3)", "r²SCAN": 1.12, "HSE06": 1.16, "DD-PBE0": 1.24, "HISS": 1.34, "HSE06, relaxed": 1.16}, {"member": "cell 6, site 79 (Ga3)", "note": "Its own metals are Ga2Zn.", "r²SCAN": 0.85, "HSE06": 0.93, "DD-PBE0": 1.02, "HISS": 1.14, "HSE06, relaxed": 0.94}, {"member": "cell 7, site 112 (Ga2Zn)", "r²SCAN": 1.7, "HSE06": 1.86, "DD-PBE0": 2.04, "HISS": 2.29, "HSE06, relaxed": 1.86}, {"member": "cell 7, site 136 (Ga2Zn)", "r²SCAN": 0.81, "HSE06": 0.85, "DD-PBE0": 0.93, "HISS": 1.08, "HSE06, relaxed": 0.85}, {"member": "cell 7, site 140 (Ga3)", "r²SCAN": 1.58, "HSE06": 1.63, "DD-PBE0": 1.71, "HISS": 1.83, "HSE06, relaxed": 1.63}, {"member": "cell 8, site 138 (Ga2Zn2)", "r²SCAN": 1.23, "HSE06": 1.26, "DD-PBE0": 1.34, "HISS": 1.45, "HSE06, relaxed": 1.26}, {"member": "cell 8, site 148 (Ga2Zn)", "r²SCAN": 1.41, "HSE06": 1.46, "DD-PBE0": 1.54, "HISS": 1.66, "HSE06, relaxed": 1.46}, {"member": "cell 8, site 160 (Ga2Zn)", "r²SCAN": 1.81, "HSE06": 1.87, "DD-PBE0": 1.97, "HISS": 2.16, "HSE06, relaxed": 1.87}], "agreement": {"margin": 0.05, "all methods": {"on_each_member's_sign": {"agree": 24, "disagree": 0}, "on_each_pair's_order": {"agree": 228, "disagree": 6, "too_close_to_tell": 42}}, "HSE06 against r²SCAN": {"on_each_member's_sign": {"agree": 24, "disagree": 0}, "on_each_pair's_order": {"agree": 242, "disagree": 0, "too_close_to_tell": 34}, "mean_difference": 0.0537, "mean_absolute_difference_in_changes_between_members_as_percent_of_their_mean_size": 10.3}, "DD-PBE0 against r²SCAN": {"on_each_member's_sign": {"agree": 24, "disagree": 0}, "on_each_pair's_order": {"agree": 241, "disagree": 3, "too_close_to_tell": 32}, "mean_difference": 0.148, "mean_absolute_difference_as_percent_of_the_mean_size": 11.3, "mean_absolute_difference_in_changes_between_members_as_percent_of_their_mean_size": 18.3}, "HISS against r²SCAN": {"on_each_member's_sign": {"agree": 24, "disagree": 0}, "on_each_pair's_order": {"agree": 229, "disagree": 6, "too_close_to_tell": 41}, "mean_difference": 0.292, "mean_absolute_difference_as_percent_of_the_mean_size": 22.3, "mean_absolute_difference_in_changes_between_members_as_percent_of_their_mean_size": 35.6}, "HSE06, relaxed against r²SCAN": {"on_each_member's_sign": {"agree": 24, "disagree": 0}, "on_each_pair's_order": {"agree": 242, "disagree": 0, "too_close_to_tell": 34}, "mean_difference": 0.0537, "mean_absolute_difference_in_changes_between_members_as_percent_of_their_mean_size": 10.6}}}, {"quantity": "the barrier of the lowest hop found at charge +1 (H moves among the metals), in eV", "methods_and_checks": ["Plane-wave PAW DFT, in periodic amorphous cells of about 72 metal atoms that a learned potential quenched and r²SCAN relaxed. r²SCAN found the structures, and the hybrids are single points there. DD-PBE0 has 1/ε∞ of exact exchange, and HISS is a double range-separated hybrid. \"HSE06, relaxed\" is no single point, but has each structure converged again in HSE06. At each charge DFT relaxed starting structures about the site, and for a full shell that stayed there a learned potential proposed more. The lowest form at the site was taken, which needn't be the lowest in the cell. Where hops were searched, it then settled, step by step, into any lower minimum that it reaches with its electrons kept, either over less than 0.2 eV or, if that minimum is no hop away, by a way no higher than its lowest hop. Values are for the settled form unless they say otherwise. Only forms with the H on metal were searched, and a hydroxyl beside trapped electrons may lie lower. Further electrons count as the defect's if a metal within 4.2 Å of the H has a good share of them, so their trap may be a new bond beside it. Some starts at −1 moved metals or an O by 1 to 3 Å to make room for one, and how fast such a form arises is unknown. The learned potential followed up only the first round of those starts, and only where that gave a new or lower form. A hop moves an O or H by over 1.5 Å to another site, or changes what an H is bonded to. It keeps any trapped electrons at every minimum and saddle on its way, and in r²SCAN has a barrier back of at least 0.15 eV. Its barrier is r²SCAN's highest saddle over the start, with no zero-point energy or correction for images. Where it has several, those within 0.1 eV of that one were tested too, and some lower ones, as where its prefactor is large. Its rate adds the waiting time over any of them that lengthens the wait by a quarter or more in some method. An untested one may still be the slowest. A rate is along that one way, and counts no time in any minimum but the start. A hop's end may fall further. A single hop may be undone, so these aren't the activation energies of diffusion. A hop is a site's lowest of its sort in r²SCAN, even where the defect would sooner ionise. A site has no value where none of that sort was converged, and may have none where its search suggests a lower one, so those that have one needn't be typical. Nor has it one in a method in which the hop is shallow, with a filled level at its start or a counted saddle over the conduction edge or within 0.3 eV of it. Against the RPA at the same structures, 36 barriers of defects with H were on average 12% lower in r²SCAN, and 7 to 8% in HSE06 and DD-PBE0, while HISS's scattered by 12%. For 24 of bare vacancies, the root mean square difference was 5% in HSE06 and DD-PBE0, 10% in r²SCAN and 14% in HISS. Converged again in cells eight times as large, in r²SCAN at the lower cutoff, 61 barriers moved by 0.10 eV (root mean square; 12% of their mean), and most where the defect rearranges the film widely. Nine more had saddles whose filled level lay over r²SCAN's conduction edge or within 0.3 eV of it, and at least four of those ionised. Even with their electrons kept at the defect, the nine fell by 25% on average (17% in HSE06 at those structures), and two by over 75%. We found no measured barrier or rate that is known to be this defect's, so these values are unchecked. Models of films' anneals and transistors' drift that were built on like calculations have missed their tests against measurements."], "members": [{"member": "cell 1, site 114 (Ga3)", "r²SCAN": 2.44, "HSE06": 2.47, "DD-PBE0": 2.52, "HISS": 2.71, "HSE06, relaxed": 2.47}, {"member": "cell 1, site 127 (Ga2Zn)", "r²SCAN": 1.69, "HSE06": 1.67, "DD-PBE0": 1.68, "HISS": 1.76, "HSE06, relaxed": 1.67}, {"member": "cell 1, site 96 (Ga2Zn)", "r²SCAN": 1.85, "HSE06": 1.96, "DD-PBE0": 2.0, "HISS": 2.12, "HSE06, relaxed": 1.97}, {"member": "cell 2, site 126 (Ga2Zn2)", "r²SCAN": 2.98, "HSE06": 3.07, "DD-PBE0": 3.15, "HISS": 3.35, "HSE06, relaxed": 3.07}, {"member": "cell 2, site 149 (Ga3)", "r²SCAN": 0.64, "HSE06": 0.66, "DD-PBE0": 0.67, "HISS": 0.7, "HSE06, relaxed": 0.66}, {"member": "cell 2, site 156 (Ga3)", "r²SCAN": 0.94, "HSE06": 1.03, "DD-PBE0": 1.09, "HISS": 1.21, "HSE06, relaxed": 1.04}, {"member": "cell 3, site 101 (Ga3)", "r²SCAN": 2.8, "HSE06": 2.81, "DD-PBE0": 2.81, "HISS": 2.91, "HSE06, relaxed": 2.8}, {"member": "cell 3, site 167 (Ga3)", "r²SCAN": 2.77, "HSE06": 2.9, "DD-PBE0": 2.98, "HISS": 3.22, "HSE06, relaxed": 2.89}, {"member": "cell 3, site 93 (Ga2Zn2)", "r²SCAN": 1.53, "HSE06": 1.52, "DD-PBE0": 1.53, "HISS": 1.63, "HSE06, relaxed": 1.52}, {"member": "cell 4, site 104 (Ga2Zn)", "r²SCAN": 1.63, "HSE06": 1.67, "DD-PBE0": 1.77, "HISS": 1.98, "HSE06, relaxed": 1.68}, {"member": "cell 4, site 160 (Ga2Zn)", "r²SCAN": 1.04, "HSE06": 1.16, "DD-PBE0": 1.24, "HISS": 1.45, "HSE06, relaxed": 1.16}, {"member": "cell 4, site 161 (Ga2Zn)", "note": "Its defect led to a lower form of the cell.", "r²SCAN": 1.65, "HSE06": 1.75, "DD-PBE0": 1.79, "HISS": 1.87, "HSE06, relaxed": 1.74}, {"member": "cell 5, site 118 (Ga2Zn2)", "r²SCAN": 2.23, "HSE06": 2.28, "DD-PBE0": 2.3, "HISS": 2.36, "HSE06, relaxed": 2.27}, {"member": "cell 5, site 152 (Ga2Zn)", "r²SCAN": 0.74, "HSE06": 0.76, "DD-PBE0": 0.83, "HISS": 0.9, "HSE06, relaxed": 0.77}, {"member": "cell 5, site 164 (Ga2Zn)", "r²SCAN": 2.07, "HSE06": 2.13, "DD-PBE0": 2.2, "HISS": 2.32, "HSE06, relaxed": 2.14}, {"member": "cell 6, site 108 (Ga2Zn)", "r²SCAN": 1.44, "HSE06": 1.46, "DD-PBE0": 1.49, "HISS": 1.55}, {"member": "cell 6, site 112 (Ga3)", "r²SCAN": 1.82, "HSE06": 1.91, "DD-PBE0": 1.99, "HISS": 2.13, "HSE06, relaxed": 1.91}, {"member": "cell 7, site 112 (Ga2Zn)", "r²SCAN": 1.87, "HSE06": 1.89, "DD-PBE0": 1.89, "HISS": 1.92, "HSE06, relaxed": 1.89}, {"member": "cell 7, site 136 (Ga2Zn)", "r²SCAN": 1.44, "HSE06": 1.41, "DD-PBE0": 1.41, "HISS": 1.45, "HSE06, relaxed": 1.42}, {"member": "cell 7, site 140 (Ga3)", "r²SCAN": 1.89, "HSE06": 1.9, "DD-PBE0": 1.91, "HISS": 1.94, "HSE06, relaxed": 1.9}, {"member": "cell 8, site 138 (Ga2Zn2)", "r²SCAN": 2.04, "HSE06": 2.13, "DD-PBE0": 2.19, "HISS": 2.34, "HSE06, relaxed": 2.13}, {"member": "cell 8, site 148 (Ga2Zn)", "r²SCAN": 1.9, "HSE06": 1.99, "DD-PBE0": 2.07, "HISS": 2.25, "HSE06, relaxed": 2.0}, {"member": "cell 8, site 160 (Ga2Zn)", "r²SCAN": 2.47, "HSE06": 2.58, "DD-PBE0": 2.68, "HISS": 2.91, "HSE06, relaxed": 2.58}], "agreement": {"margin": 0.05, "all methods": {"on_each_member's_sign": {"agree": 23, "disagree": 0}, "on_each_pair's_order": {"agree": 229, "disagree": 4, "too_close_to_tell": 20}}, "HSE06 against r²SCAN": {"on_each_member's_sign": {"agree": 23, "disagree": 0}, "on_each_pair's_order": {"agree": 237, "disagree": 0, "too_close_to_tell": 16}, "mean_difference": 0.0539, "mean_absolute_difference_as_percent_of_the_mean_size": 3.2, "mean_absolute_difference_in_changes_between_members_as_percent_of_their_mean_size": 7.7}, "DD-PBE0 against r²SCAN": {"on_each_member's_sign": {"agree": 23, "disagree": 0}, "on_each_pair's_order": {"agree": 236, "disagree": 2, "too_close_to_tell": 15}, "mean_difference": 0.101, "mean_absolute_difference_as_percent_of_the_mean_size": 5.7, "mean_absolute_difference_in_changes_between_members_as_percent_of_their_mean_size": 12.3}, "HISS against r²SCAN": {"on_each_member's_sign": {"agree": 23, "disagree": 0}, "on_each_pair's_order": {"agree": 230, "disagree": 3, "too_close_to_tell": 20}, "mean_difference": 0.222, "mean_absolute_difference_as_percent_of_the_mean_size": 12.2, "mean_absolute_difference_in_changes_between_members_as_percent_of_their_mean_size": 22.3}, "HSE06, relaxed against r²SCAN": {"on_each_member's_sign": {"agree": 22, "disagree": 0}, "on_each_pair's_order": {"agree": 216, "disagree": 0, "too_close_to_tell": 15}, "mean_difference": 0.0568, "mean_absolute_difference_as_percent_of_the_mean_size": 3.3, "mean_absolute_difference_in_changes_between_members_as_percent_of_their_mean_size": 7.7}}}]}